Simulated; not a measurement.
{"formula": "ErMgPd", "space_group": "P-62m", "property": "plasma frequency and Fermi velocity", "method": {"name": "r²SCAN", "program": "Our DFT code and BoltzTraP2 26.3.1", "known_error": "In our tests on 28 metals, its plasma frequencies missed the measured ones by 13% in the median and were mostly too high, most of all in the magnets Fe and FeSn, at 1.7 and 2.6 times the measured."}, "notes": ["BoltzTraP2 interpolated the bands from 252 irreducible k-points. The sums over the Fermi surface are at 300 K, without spin–orbit coupling. The plasma frequency is Drude's, unscreened. All electrons are taken to have one mean free path λ, which isn't calculated. Correlations that make electrons heavier are left out.", "The remaining notes are on the crystal's structure and ground state.", "Er is calculated as trivalent, with its 4f electrons held in the core, so their moment and levels are left out. Its PAW file is pslibrary's, regenerated with an added f projector that was set by agreement with VASP."], "values": {"plasma_frequency_eV": 3.38, "rms_fermi_velocity_1e5_m_per_s": 3.47, "resistivity_times_mean_free_path_1e-16_ohm_m2": 17.4, "lowest_plasma_frequency_eV": 2.75, "highest_plasma_frequency_eV": 4.38, "resistivity_times_mean_free_path_along_best_axis_1e-16_ohm_m2": 10.2, "resistivity_times_mean_free_path_along_worst_axis_1e-16_ohm_m2": 26.9}, "structure": {"cell": {"a": 7.367, "c": 4.023}, "sites": [["Er", "3f", 0.4121, 0, 0], ["Mg", "3g", 0.755, 0, 0.5], ["Pd", "1a", 0, 0, 0], ["Pd", "2d", "1/3", "2/3", 0.5]], "relaxed_in": "r²SCAN", "starting_structure": "a calculated one from the Materials Project"}, "ground_state": {"method": "r²SCAN", "program": "our DFT code", "energy_above_hull_meV_per_atom": 0, "magnetic_order_without_4f_moments": "none"}, "notes_on_the_results": {"notes": ["The plasma frequency is 2.75 eV in the ab plane and 4.38 along c, with a root mean square of 3.38. On their own k-mesh, these sums have 0.76 states per eV and atom at the Fermi level.", "The resistivity times λ is 26.9 × 10⁻¹⁶ Ω m² in the ab plane and 10.2 along c, with a harmonic mean of 17.4."]}, "run_times": {"this_property": ["Our DFT code, r²SCAN single point with band energies, 2 runs (9 atoms, 270 k-points): 33 s (bands at 56 k-points) and 45 s (bands at 108 k-points) on 4 vCPUs (AMD EPYC).", "Our DFT code, r²SCAN single point with band energies, 3 runs (9 atoms, 270 k-points): from 15 s (bands at 252 k-points) to 23 s (bands at 320 k-points) on 16 vCPUs (AMD EPYC), summing to 60 s.", "BoltzTraP2, band interpolation and Boltzmann transport, 3 runs (9 atoms, 7 bands): from 5 s (56 irreducible k-points) to 7 s (252 irreducible k-points) on 4 vCPUs (AMD EPYC), summing to 18 s.", "Together these used 22 vCPU-minutes."]}}